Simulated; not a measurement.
{"title": "On amorphous AlOF, one Al atom takes 2 HCOO in exchange for the surface's halide", "sort": "ligand exchange", "process": "A model of a step in thermal atomic layer etching. Materials and reagents are varied systematically, so this pair needn't be a known or workable etch.", "surface": "amorphous AlOF. The reacting atom is one of the top Al atoms, chosen for its bonds to F. As prepared it has 4 F and 2 O as neighbours, of which 1 F is terminal. But the starting surface here is a rebuilt form that a search found, 0.21 eV below the prepared one in r²SCAN+rVV10, in which the Al atom has 4 F and 2 O as neighbours. An O and an F have also traded sites about 5 Å from that atom, which gives 0.05 eV of that gain.", "notation": "Each energy is that of its equation's right side less the left, so it's negative where energy is released. What isn't in square brackets is a gas.", "series": [{"series": "On fluorides and fluorinated surfaces, a metal atom takes 2 HCOO in exchange for the surface's halide", "what_changes": "the surface", "here": "amorphous AlOF"}, {"series": "On amorphous AlOF, one Al atom takes 2 of an anionic ligand in exchange for the surface's halide", "what_changes": "the ligand", "here": "HCOO"}, {"series": "On amorphous AlOF, one Al atom takes one HCOO after another", "what_changes": "their number", "here": 2}], "method": {"slab": "The slab is the lowest of 16 melts that were quenched within about 25 ps by the learned potential PET-MAD with D3(BJ). Both its sides were relaxed in r²SCAN+rVV10 before its lowest atoms were held. For this record DFT relaxed all but the 50 held atoms of the slab's 108 (Al₃₆O₃₆F₃₆), in a periodic cell of 11.80 by 11.80 Å at 90° (1.39 nm²) that is 30 Å high.", "dft": "Plane-wave PAW DFT in our DFT code, with a cutoff of 570 eV (around which the plane waves fade out), the Γ point alone, Gaussian smearing of 0.02 eV and a dipole correction. Each gas is one molecule in a box, at the same cutoff. Structures were converged on r²SCAN+rVV10's own forces, to 0.03 eV/Å unless a doubt says otherwise, by our optimiser, in which a learned potential only chooses the next point. Each energy is then a single point with a search for lower electronic states, magnetic ones included. The values in HSE06-D3(BJ), rev-vdW-DF2, RPBE and ωB97M-V are such single points on r²SCAN+rVV10's structures, and not those methods' own minima or saddles. RPBE has no dispersion term, so can put a state that dispersion binds, as it does a large adsorbed molecule, far too high.", "search": "Each changed surface was searched with the potential PET-MAD-S 1.6, learned from r²SCAN without spin, with D3(BJ) added, in 432 to 672 relaxations from random starts, short hot dynamics, ligands placed anew and hops of anions. Only forms in which every ligand is whole and bonded to the reacting atom, and no other metal atom has moved by over 1.6 Å, were counted. Those counts include a deeper search, from new starts and with more moves of anions, for the starting surface, the surface with 1 HCOO on its Al atom and 1 F fewer, the surface with 2 HCOO on its Al atom and 2 F fewer and the surface without its Al atom and 3 F. The prepared surface stays the start unless DFT puts another form over 0.1 eV lower. A further search began from a form of the state before that DFT had relaxed. The vacancy was also searched without the limit on moves. More starts were then made from these states' forms and their relatives' (with other ligands, or more or fewer, on this slab or a like one), and most were first relaxed and ranked with a second learned potential. Such a start led DFT to the given form of [the starting surface], [the surface without its Al atom and 3 F] and [the surface without its Al atom and 3 F, with its other metal atoms free to change sites]. This record's counts and times leave out that ranking, and the starts that weren't kept. Molecules' shapes and spins were searched with the learned potential OrbMol-v2. DFT relaxed the lowest one or few of each, and its own lowest is given. A lower form may exist."}, "known_errors": ["This sort missed our check against the temperatures at which chlorosilanes and TiCl₄ begin to etch fluoride powders, which tests only an order. Over 17 cases, the energy of an atom's whole removal from one flat face in r²SCAN+rVV10 put 28 of 38 like pairs (74%) in the measured order, where the mark was 75% and chance gives 50%. Those cases rest on seven slabs, and no other ligand or sort of surface was tested.", "A search with twice the effort and another seed led DFT to a form of one of the changed surfaces over 0.1 eV lower in 11 of 46 repeated cases (by up to 1.33 eV). Those repeats were made without any deeper search. On halides, slabs with 1.5 to 2.1 times the atoms changed 12 cases' energies by 0.076 eV on average (2.1% of their mean size), and by at most 0.22. VASP, on the same structures and where it found the same total moments, changed 26 cases' energies by 0.035 eV on average (1.3% of their mean size), and by at most 0.18. A finer k-mesh changed 24 cases' energies by 0.007 eV on average (0.2% of their mean size), and by at most 0.08.", "With two or more ligands on the atom, one search alone can miss a far lower form. ", "Molecules and crystals passed our check of the changes between like cases, against measured or tabulated enthalpies, which include the vibrations that these energies lack. r²SCAN+rVV10's mean errors, with their shares of the enthalpies' mean size, were 0.17 eV (5%) for 19 sublimations of halides, 0.10 eV (9%) for 13 gaseous dimers and adducts, 0.31 eV (33%) for 9 gas reactions that each exchange two to four F for Cl (half of it from InF₃ alone) and 0.33 eV (35%) for 4 reactions that form gaseous acetylacetonates. In the first two groups its values mostly lie above the enthalpies. On r²SCAN+rVV10's structures the four shares were 4, 8, 50 and 52% in HSE06-D3(BJ); 11, 10, 39 and 46% in rev-vdW-DF2; 43, 42, 41 and 53% in RPBE; 4, 5, 35 and 24% in ωB97M-V.", "Energies are electronic ones, extrapolated to no smearing, with no zero-point, thermal or entropy terms and no spin–orbit coupling. They hold for this slab and coverage, and the slab's size wasn't varied for this case.", "These are differences between minima. No barrier was calculated, nor any decomposition of the ligands, and each gas is the one written molecule, though some would condense or form larger ones."], "doubts": ["An amorphous surface has many unlike sites, and this is one site of one small model."], "values": [{"quantity": "energy to take up the last ligand from its acid", "definition": "[the surface with 1 HCOO on its Al atom and 1 F fewer] + HCOOH → [the surface with 2 HCOO on its Al atom and 2 F fewer] + HF", "eV": {"r²SCAN+rVV10": 0.02, "HSE06-D3(BJ)": 0.0, "rev-vdW-DF2": 0.14, "RPBE": 0.69, "ωB97M-V": -0.04}, "agreement": "The 4 methods with dispersion disagree on the sign, and span 0.18 eV."}, {"quantity": "energy for the atom to leave with its ligands", "definition": "[the surface with 2 HCOO on its Al atom and 2 F fewer] → [the surface without its Al atom and 3 F] + AlF(HCOO)₂", "eV": {"r²SCAN+rVV10": 6.04, "HSE06-D3(BJ)": 5.72, "rev-vdW-DF2": 5.03, "RPBE": 2.62, "ωB97M-V": 5.98}, "agreement": "The 4 methods with dispersion agree on the sign, and span 1.01 eV, or 17% of r²SCAN+rVV10's value. RPBE, without dispersion, has the same sign as r²SCAN+rVV10."}, {"quantity": "energy for the atom to leave as its plain halide", "definition": "[the starting surface] → [the surface without its Al atom and 3 F] + AlF₃", "eV": {"r²SCAN+rVV10": 5.57, "HSE06-D3(BJ)": 5.24, "rev-vdW-DF2": 4.59, "RPBE": 2.79, "ωB97M-V": 5.41}, "agreement": "The 4 methods with dispersion agree on the sign, and span 0.98 eV, or 18% of r²SCAN+rVV10's value. RPBE, without dispersion, has the same sign as r²SCAN+rVV10."}, {"quantity": "energy of the whole removal from this site", "definition": "[the starting surface] + 2 HCOOH → [the surface without its Al atom and 3 F] + AlF(HCOO)₂ + 2 HF", "eV": {"r²SCAN+rVV10": 5.33, "HSE06-D3(BJ)": 5.02, "rev-vdW-DF2": 4.51, "RPBE": 2.9, "ωB97M-V": 5.19}, "agreement": "The 4 methods with dispersion agree on the sign, and span 0.82 eV, or 15% of r²SCAN+rVV10's value. RPBE, without dispersion, has the same sign as r²SCAN+rVV10."}, {"quantity": "energy of the vacancy's healing", "definition": "[the surface without its Al atom and 3 F] → [the surface without its Al atom and 3 F, with its other metal atoms free to change sites]", "eV": {"HSE06-D3(BJ)": -0.72, "rev-vdW-DF2": -0.57, "RPBE": -0.14, "ωB97M-V": -0.73}}], "notes": ["With 1 HCOO, 1 of the surface's own O has changed site. That state's energy includes this, on which the methods can differ much.", "In the search for the surface with 2 HCOO on its Al atom and 2 F fewer, the learned potential met a form 0.25 eV below its own lowest, in which a ligand was no longer bonded to the reacting atom, and which DFT didn't calculate. That form was passed over, so the state may be metastable.", "With 2 HCOO, 1 of the surface's own O has changed site. That state's energy includes this, on which the methods can differ much.", "Around the vacancy, 1 of the surface's own O has changed site. That state's energy includes this, on which the methods can differ much.", "The energies of leaving and removal are to the vacancy at the atom's own site. Adding the energy of healing gives them once its neighbours have moved."], "states": {"about": "All of these are r²SCAN+rVV10's, unless a key names another method. An atom's number is its place in the cell, and a bonded neighbour is any atom within about 1.3 times the sum of the covalent radii. A slab's gap and edges are those of the whole thin slab at its k-points, surface states and underside included, so they aren't the material's own. Where a molecule has no bound empty level, its LUMO is a state of its box. The dipole is the whole cell's, and is positive where its positive end is on top. Numbers differ from state to state. Positions are those of the reacting atom, its ligands and their bonded neighbours, or of the atoms around a vacancy, with the vacuum along +z.", "each": [{"state": "the starting surface", "formula": "Al₃₆O₃₆F₃₆", "other_starts_relaxed_by_dft_lie_higher_by_eV": [0.05, 0.17, 0.21], "bonded_neighbours_Å": {"Al1": "F51 1.67, F59 1.93, F38 1.97, F57 2.10, O92 1.83, O83 1.92"}, "bonds_that_tie_it_to_the_surface_Å": {"Al1": [1.83, 1.92, 1.93, 1.97, 2.1]}, "bader_charges_e": {"Al1": 2.63}, "gap_eV": {"r²SCAN+rVV10": 4.72, "HSE06-D3(BJ)": 5.81}, "band_edges_from_the_vacuum_eV": {"r²SCAN+rVV10": {"highest_filled": -8.17, "lowest_empty": -3.46}, "HSE06-D3(BJ)": {"highest_filled": -9.03, "lowest_empty": -3.23}}, "dipole_e_Å": -0.18, "positions_Å": "Al1 8.30 4.44 13.32; F38 10.25 4.76 13.24; F51 8.59 3.05 14.20; F57 8.59 6.01 14.68; F59 6.50 4.71 13.95; O83 7.48 3.70 11.75; O92 8.21 5.95 12.31"}, {"state": "the surface with 1 HCOO on its Al atom and 1 F fewer", "formula": "Al₃₆CHO₃₈F₃₅", "other_starts_relaxed_by_dft_lie_higher_by_eV": [0.24, 0.27, 0.4, 0.64], "bonded_neighbours_Å": {"Al1": "O91 1.78, O110 1.81, O82 1.91, F55 1.91, F58 1.93, F56 1.98"}, "bonds_that_tie_it_to_the_surface_Å": {"Al1": [1.78, 1.91, 1.91, 1.93, 1.98]}, "ligands'_bonds_to_metal_atoms_Å": ["HCOO: O108–Al30 1.83, O110–Al1 1.81"], "rise_from_its_starting_place_Å": -0.02, "bader_charges_e": {"Al1": 2.63, "O108": -1.34, "O110": -1.38, "sum over the ligands": -0.85}, "gap_eV": {"r²SCAN+rVV10": 4.07, "HSE06-D3(BJ)": 5.41}, "dipole_e_Å": 0.22}, {"state": "the surface with 2 HCOO on its Al atom and 2 F fewer", "formula": "Al₃₆C₂H₂O₄₀F₃₄", "other_starts_relaxed_by_dft_lie_higher_by_eV": [0.29, 0.29, 0.42, 0.7, 0.8, 0.99], "bonded_neighbours_Å": {"Al1": "O90 1.81, O111 1.85, O81 1.89, O109 1.94, F57 1.94, F55 1.96"}, "bonds_that_tie_it_to_the_surface_Å": {"Al1": [1.81, 1.89, 1.94, 1.96]}, "ligands'_bonds_to_metal_atoms_Å": ["HCOO: O107–Al3 1.85, O109–Al1 1.94", "HCOO: O111–Al1 1.85, O113–Al30 1.83"], "rise_from_its_starting_place_Å": 0.01, "bader_charges_e": {"Al1": 2.62, "O107": -1.36, "O109": -1.36, "O111": -1.37, "O113": -1.34, "sum over the ligands": -1.73}, "gap_eV": {"r²SCAN+rVV10": 4.3, "HSE06-D3(BJ)": 5.63}, "band_edges_from_the_vacuum_eV": {"r²SCAN+rVV10": {"highest_filled": -7.42, "lowest_empty": -3.12}, "HSE06-D3(BJ)": {"highest_filled": -8.25, "lowest_empty": -2.61}}, "dipole_e_Å": 0.38, "positions_Å": "Al1 8.28 4.40 13.33; Al3 8.08 7.49 13.56; Al30 7.34 0.34 14.06; F55 10.22 4.59 13.17; F57 6.45 4.60 13.93; O81 7.51 3.70 11.75; O90 8.23 5.99 12.45; O107 9.40 7.09 14.80; C108 9.34 6.03 15.46; O109 8.66 5.04 15.12; H110 9.91 5.99 16.40; O111 8.43 2.74 14.12; C112 8.12 2.43 15.32; O113 7.62 1.31 15.58; H114 8.27 3.14 16.13"}, {"state": "HCOOH", "formula": "CH₂O₂", "bonded_neighbours_Å": {"H1": "O2 0.97"}, "bader_charges_e": {"H1": 0.59, "O4": -1.21}}, {"state": "HF", "formula": "HF", "bonded_neighbours_Å": {"H1": "F2 0.92"}, "bader_charges_e": {"H1": 0.72, "F2": -0.72}}, {"state": "the surface without its Al atom and 3 F", "formula": "Al₃₅O₃₆F₃₃", "other_starts_relaxed_by_dft_lie_higher_by_eV": [0.07, 0.2, 0.29, 0.48], "bonded_neighbours_Å": {"F53": "Al2 1.87, Al7 2.02, Al22 2.11", "F55": "Al20 1.65", "O79": "Al6 1.68, Al22 1.73", "F37": "Al30 1.81, Al2 2.04", "Al22": "O79 1.73, O78 1.76, O81 1.82, O70 1.88, F53 2.11", "Al2": "O77 1.79, O100 1.83, O98 1.85, F53 1.87, F37 2.04", "Al30": "O94 1.76, O83 1.76, F37 1.81, F41 1.97, F54 2.11", "Al7": "O77 1.74, O97 1.76, O70 1.77, O83 1.82, F53 2.02"}, "gap_eV": {"r²SCAN+rVV10": 4.29, "HSE06-D3(BJ)": 5.41}, "dipole_e_Å": -0.19, "positions_Å": "Al2 20.20 7.27 13.61; Al7 21.09 7.03 10.95; Al22 18.78 5.18 10.91; Al30 23.31 5.81 12.74; F37 21.96 6.26 13.87; F53 20.14 5.91 12.34; F55 18.23 4.63 14.16; O79 19.24 3.65 11.57"}, {"state": "AlF(HCOO)₂", "formula": "AlC₂H₂O₄F", "bonded_neighbours_Å": {"Al1": "F2 1.64, O9 1.88, O3 1.88, O5 1.95, O7 1.95, C8 2.23, C4 2.23"}, "bader_charges_e": {"Al1": 2.58, "F2": -0.88, "O3": -1.33, "O5": -1.31, "O7": -1.31, "O9": -1.33}, "homo_lumo_gap_eV": {"r²SCAN+rVV10": 6.32, "HSE06-D3(BJ)": 7.7}, "positions_Å": "Al1 8.32 9.30 9.37; F2 8.91 10.21 10.60; O3 9.09 9.45 7.66; C4 8.19 10.31 7.38; O5 7.34 10.56 8.27; H6 8.17 10.79 6.40; O7 8.97 7.50 9.76; C8 7.76 7.19 9.88; O9 6.90 8.11 9.69; H10 7.44 6.18 10.14"}, {"state": "AlF₃", "formula": "AlF₃", "bonded_neighbours_Å": {"Al1": "F4 1.63, F3 1.63, F2 1.63"}, "bader_charges_e": {"Al1": 2.6, "F4": -0.87}}, {"state": "the surface without its Al atom and 3 F, with its other metal atoms free to change sites", "formula": "Al₃₅O₃₆F₃₃", "other_starts_relaxed_by_dft_lie_higher_by_eV": [0.17, 0.2, 0.35, 0.63, 0.95, 1.04], "bonded_neighbours_Å": {"Al34": "F50 1.65, O79 1.75, O88 1.78, O98 1.83", "F50": "Al34 1.65", "O88": "Al34 1.78, Al7 1.92, Al2 2.00, Al22 2.03", "O79": "Al34 1.75, Al6 1.76, Al22 1.91", "Al2": "O77 1.76, O98 1.86, O88 2.00, F54 1.80, F37 1.88", "F37": "Al30 1.85, Al2 1.88", "Al20": "F40 1.66, O81 1.78, O86 1.79, O98 1.84", "Al30": "O83 1.74, O94 1.74, F37 1.85, F41 1.93, F55 2.10"}, "gap_eV": {"r²SCAN+rVV10": 4.68, "HSE06-D3(BJ)": 5.76}, "dipole_e_Å": -0.18}]}, "run_times": ["r²SCAN+rVV10 relaxation in our DFT code, with the learned potential PET-MAD choosing the steps, 30 runs (104 to 114 atoms): 40 to 246 s each on 16 vCPUs (AMD EPYC, AMD EPYC 9755, Intel Xeon, Intel Xeon 6975P-C).", "r²SCAN+rVV10 single point in our DFT code, with a search for lower electronic states, 30 runs (104 to 114 atoms): 45 to 262 s each on 16 vCPUs (AMD EPYC, AMD EPYC 9755, Intel Xeon).", "search for low forms with the learned potential PET-MAD and D3(BJ), 12 runs (104 to 114 atoms): 607 to 4,035 s each on 16 vCPUs (AMD EPYC, Intel Xeon).", "search for low forms with the learned potential PET-MAD and D3(BJ) (108 atoms): 3,454 s on 32 vCPUs (AMD EPYC).", "rev-vdW-DF2 single point in our DFT code, with a search for lower electronic states, 5 runs (104 to 114 atoms): 69 to 142 s each on 16 vCPUs (AMD EPYC 9755, Intel Xeon).", "RPBE single point in our DFT code, with a search for lower electronic states, 5 runs (104 to 114 atoms): 40 to 72 s each on 16 vCPUs (AMD EPYC 9755, Intel Xeon).", "HSE06-D3(BJ) single point in our DFT code, with a search for lower electronic states, 3 runs (104 to 108 atoms): 12 to 19 s each on one H100.", "ωB97M-V single point in our DFT code, with a search for lower electronic states, 3 runs (104 to 108 atoms): 28 to 35 s each on one H100.", "HSE06-D3(BJ) single point in our DFT code, with a search for lower electronic states, 2 runs (111 to 114 atoms): 361 to 575 s each on 16 vCPUs (Intel Xeon).", "ωB97M-V single point in our DFT code, with a search for lower electronic states, 2 runs (111 to 114 atoms): 984 to 1,225 s each on 16 vCPUs (Intel Xeon).", "search for a molecule's low forms with the learned potential OrbMol-v2, 4 runs (2 to 10 atoms): 11 to 23 s each on 8 vCPUs (AMD EPYC, Intel Xeon).", "r²SCAN+rVV10 relaxation of a molecule in our DFT code, with the learned potential OrbMol-v2 choosing the steps, 4 runs (2 to 10 atoms): 12 to 24 s each on 16 vCPUs (AMD EPYC).", "r²SCAN+rVV10 single point of a molecule in our DFT code, with a search for lower electronic states, 4 runs (2 to 10 atoms): 29 to 54 s each on 8 vCPUs (AMD EPYC, Intel Xeon).", "rev-vdW-DF2 single point of a molecule in our DFT code, with a search for lower electronic states, 4 runs (2 to 10 atoms): 18 to 31 s each on 8 vCPUs (AMD EPYC).", "RPBE single point of a molecule in our DFT code, with a search for lower electronic states, 4 runs (2 to 10 atoms): 9 to 16 s each on 8 vCPUs (AMD EPYC).", "HSE06-D3(BJ) single point of a molecule in our DFT code, with a search for lower electronic states, 3 runs (2 to 5 atoms): 19 to 28 s each on 8 vCPUs (AMD EPYC).", "ωB97M-V single point of a molecule in our DFT code, with a search for lower electronic states, 3 runs (2 to 5 atoms): 63 to 72 s each on 8 vCPUs (AMD EPYC).", "HSE06-D3(BJ) single point of a molecule in our DFT code, with a search for lower electronic states (10 atoms): 9 s on one H200.", "ωB97M-V single point of a molecule in our DFT code, with a search for lower electronic states (10 atoms): 16 s on one H200."]}